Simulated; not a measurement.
{"formula": "Ra2H3Cl", "space_group": "P-3m1", "property": "spin–orbit splittings at the band edges", "method": {"name": "r²SCAN with spin–orbit coupling", "program": "dft", "known_error": "In our tests on 11 semiconductors with no atom heavier than tellurium, r²SCAN's split-off energies were typically 5% under the measured ones (in Carrier and Wei, arXiv:cond-mat/0403409), while its gaps are usually too narrow, and its spin splittings have had only one test against measurement (Sakano et al., arXiv:1205.3005)."}, "notes": ["The bands, and so the gap, were made self-consistent with spin–orbit coupling, with no atom moved.", "The crystal has an inversion, which with time reversal keeps every level twofold, so no band's spins are split.", "The remaining notes are on the crystal's structure and ground state.", "Nearly all the compounds of Ra from which the hull is built are copies of like elements' compounds, so a missing competing phase is likelier than usual.", "The gap in r²SCAN is typically 20 to 30% too narrow, by our tests."], "values": {"r²SCAN_gap_without_the_coupling_eV": 2.87, "r²SCAN_gap_with_the_coupling_eV": 2.88, "valence_top_at": "A", "conduction_bottom_at": "L", "valence_spin_splitting_meV": 0, "valence_spin_splitting_coefficient_α_eV_Å": 0, "conduction_spin_splitting_meV": 0, "conduction_spin_splitting_coefficient_α_eV_Å": 0}, "structure": {"cell": {"a": 4.587, "c": 7.505}, "sites": [["Ra", "2d", "1/3", "2/3", 0.2079], ["H", "1a", 0, 0, 0], ["H", "2d", "1/3", "2/3", 0.841], ["Cl", "1b", 0, 0, 0.5]], "relaxed_in": "r²SCAN", "starting_structure": "a guess, made by putting other elements into another crystal's structure, with its cell estimated from like compounds, by learned potentials and a fit to DFT's volumes"}, "ground_state": {"method": "r²SCAN", "program": "dft", "energy_above_hull_meV_per_atom": 6, "magnetic_order": "none"}, "notes_on_the_results": {"notes": ["Without the coupling, neither edge is a threefold level that lies clear of the other bands, so no split-off energy is given."]}, "run_times": {"this_property": ["r²SCAN+SOC single point with band energies (6 atoms, 75 k-points, with a search for the band edges over many further k-points): 33 s on 16 vCPUs (Intel Xeon)."]}}